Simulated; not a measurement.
{"formula": "MoO2", "space_group": "P4_2/mnm", "property": "shifts of the vibrations at Γ with pressure", "method": {"name": "harmonic modes at Γ, from force constants by displacements in r²SCAN+U, in cells with 2% less and more volume, with the shape and atoms relaxed, in the same magnetic order", "program": "The DFT code, with our own scripts for the modes and their slopes", "known_error": "In our only test on a metal, Sb, the slope was nearly twice the measured one, while in 14 insulators without moments, half of 62 measured slopes, all under 10 cm⁻¹ per GPa, were met within 0.4."}, "notes": ["A Grüneisen parameter is −d ln ν/d ln V, and a slope is that times the frequency over the bulk modulus, both at zero pressure and 0 K.", "In our tests, two codes' Grüneisen parameters differed by up to 0.15 for lines above 170 cm⁻¹, and mostly by up to 0.4 for those from 90 to 150, and none under 90 was compared. For a line near 90 cm⁻¹ that pressure softens fast, they were −5.9 and −4.4.", "The magnetic order lowers the symmetry, and so splits some lines. Their means are given.", "The k-points can move a metal's low modes far: in our tests a denser mesh raised one by half in one metal, and made a large imaginary one real in another.", "The remaining notes are on the crystal's structure and ground state.", "r²SCAN+U can choose the wrong magnetic order, or give one to a crystal that really has none."], "caution": "Some of these results are doubtful; see the notes after them.", "values": {"highest_mode_slope_cm-1_per_GPa": 5.8, "highest_mode_gruneisen_parameter": 2.43, "least_gruneisen_parameter_of_modes_from_50_cm-1": -4.6, "modes": [{"frequency_cm-1": 156, "symmetry": "B1g", "allowed_in": "Raman", "gruneisen_parameter": -4.6, "slope_cm-1_per_GPa": -3.0, "kinetic_energy_and_motion": "O 100%"}, {"frequency_cm-1": 185, "symmetry": "B1u", "allowed_in": "neither Raman nor infrared", "gruneisen_parameter": 1.01, "slope_cm-1_per_GPa": 0.8, "kinetic_energy_and_motion": "Mo 96%"}, {"frequency_cm-1": 303, "symmetry": "Eu", "allowed_in": "infrared", "gruneisen_parameter": 0.95, "slope_cm-1_per_GPa": 1.2, "kinetic_energy_and_motion": "Mo 88%"}, {"frequency_cm-1": 367, "symmetry": "Eu", "allowed_in": "infrared", "gruneisen_parameter": 0.45, "slope_cm-1_per_GPa": 0.7, "kinetic_energy_and_motion": "O 71%, Mo 29%"}, {"frequency_cm-1": 388, "symmetry": "A2g", "allowed_in": "neither Raman nor infrared", "gruneisen_parameter": 0.01, "slope_cm-1_per_GPa": 0.0, "kinetic_energy_and_motion": "O 100%"}, {"frequency_cm-1": 441, "symmetry": "Eg", "allowed_in": "Raman", "gruneisen_parameter": 2.2, "slope_cm-1_per_GPa": 4.0, "kinetic_energy_and_motion": "O 100%; stretches Mo–O"}, {"frequency_cm-1": 475, "symmetry": "A2u", "allowed_in": "infrared", "gruneisen_parameter": 1.77, "slope_cm-1_per_GPa": 3.5, "kinetic_energy_and_motion": "O 75%, Mo 25%; stretches Mo–O"}, {"frequency_cm-1": 526, "symmetry": "B1u", "allowed_in": "neither Raman nor infrared", "gruneisen_parameter": 1.65, "slope_cm-1_per_GPa": 3.6, "kinetic_energy_and_motion": "O 96%; stretches Mo–O"}, {"frequency_cm-1": 539, "symmetry": "B2g", "allowed_in": "Raman", "gruneisen_parameter": 2.48, "slope_cm-1_per_GPa": 5.5, "kinetic_energy_and_motion": "O 100%; stretches Mo–O"}, {"frequency_cm-1": 543, "symmetry": "Eu", "allowed_in": "infrared", "gruneisen_parameter": 2.29, "slope_cm-1_per_GPa": 5.1, "kinetic_energy_and_motion": "O 92%; stretches Mo–O"}, {"frequency_cm-1": 580, "symmetry": "A1g", "allowed_in": "Raman", "gruneisen_parameter": 2.43, "slope_cm-1_per_GPa": 5.8, "kinetic_energy_and_motion": "O 100%; stretches Mo–O"}], "bulk_modulus_GPa": 242, "percent_change_of_axes_for_1_percent_of_volume": {"a": 0.4, "c": 0.21}}, "structure": {"cell": {"a": 4.655, "c": 3.201}, "sites": [["Mo", "2a", 0, 0, 0], ["O", "4f", 0.3033, 0.3033, 0]], "relaxed_in": "r²SCAN+U (U = 2.7 eV on Mo)", "starting_structure": "a calculated one from the Materials Project"}, "ground_state": {"method": "r²SCAN+U", "program": "dft", "energy_above_hull_meV_per_atom": 0, "magnetic_order": "ferromagnetic"}, "notes_on_the_results": {"notes": ["If it's really a metal, free electrons largely hide the infrared lines.", "A separate calculation of its harmonic spectrum, by frozen waves, found no imaginary mode at its own wavevectors.", "The remaining notes are on the crystal's structure and ground state.", "The crystal's relaxation moved far from the starting structure.", "The crystal's relaxation began in space group P2_1/c with 12 atoms in the primitive cell, and ended within 0.03 Å of the higher symmetry of space group P4_2/mnm.", "Learned potentials relaxed some other structures of this formula and put them higher, and DFT didn't calculate them, so one may still be lower.", "The crystal comes out as a metal with its U, which suits insulators: a U favours moments, and an order of charges or orbitals that would open a gap can be missed.", "A U works against bonds between atoms of Mo or W, and favours moments in their place: in our tests with r²SCAN, it removed the pairs of MoO₂'s measured structure, and took the real La₂Mo₂O₇ from 9 to 67 meV per atom above the hull. Here such atoms have moments and lie near enough to bond, so those moments, the structure and any gap may be false, and the crystal may seem more stable than it is."]}, "run_times": {"this_property": ["r²SCAN+U relaxation in a fixed cell, 6 runs (12 atoms, 672 k-points, spin-polarised): from 66 s to 2.4 min (both of those: 2 steps) on 16 vCPUs, summing to 10 min.", "r²SCAN+U finite-difference Γ-point phonons with their ground state, 3 runs (12 atoms, 672 k-points, spin-polarised): 4.2 to 8.4 min each on 16 vCPUs, summing to 21 min.", "Together these used 8.2 vCPU-hours."]}}